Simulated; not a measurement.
{"formula": "Ba2PtSnO6", "space_group": "R-3m", "property": "elastic stiffness", "method": {"name": "r²SCAN, from the stresses under small strains with the atoms relaxed, at 0 K", "program": "dft", "known_error": "In our tests of r²SCAN on semiconductors and insulators without moments, the bulk modulus was typically 6% from the measured one (167 crystals), and the shear modulus 4%, mostly too high (57)."}, "notes": ["The values leave out spin–orbit coupling.", "The remaining notes are on the crystal's structure and ground state.", "In our tests on compounds of Rh, Ir, Pd, Pt or Au with oxygen or a halogen, the gap in r²SCAN was typically 30 to 50% narrower than HSE06's, which may itself be too wide."], "caution": "Some of these results are doubtful; see the notes after them.", "values": {"bulk_modulus_GPa": null, "shear_modulus_GPa": null, "young_modulus_GPa": null, "poisson_ratio": null, "elastically_stable": null, "elastic_constants_GPa": null, "density_g_per_cm3": 7.79}, "structure": {"cell": {"a": 5.838, "c": 29.654}, "sites": [["Ba", "6c", 0, 0, 0.1282], ["Ba", "6c", 0, 0, 0.2862], ["Pt", "3a", 0, 0, 0], ["Pt", "3b", 0, 0, 0.5], ["Sn", "6c", 0, 0, 0.4071], ["O", "18h", 0.1526, 0.8474, 0.4555], ["O", "18h", 0.1606, 0.8394, 0.0402]], "relaxed_in": "r²SCAN", "starting_structure": "a calculated one from the Alexandria database"}, "ground_state": {"method": "r²SCAN", "program": "dft", "energy_above_hull_meV_per_atom": 64, "magnetic_order": "none"}, "notes_on_the_results": {"notes": ["A strain of about 1% moves atoms by up to 0.47 Å, and that cell ends about 10 meV per atom below the relaxed crystal. So the crystal is unstable, or only a small barrier keeps it from a lower structure, and there are no reliable elastic constants. Atoms of the site O2, counting that element's sites in the structure's order, move furthest, one of them roughly along [1−1−1], under the strain ε₃ = +1%, ε₄ = +0.8%, ε₅ = −1.3% (x along a and y in the plane of a and b).", "A linear fit to the stresses all the same gives, in GPa, C₁₁ = 134, C₁₂ = 83.4, C₁₃ = 65.1, C₃₃ = 242, C₄₄ = −68.7, C₁₄ = 46.2 (atoms relaxed under strains of about 1%, x along a and y in the plane of a and b). By those the crystal would be mechanically unstable, but such a fit can't show that it is. These numbers may be far off, and don't count as results.", "That fit includes the lower structure's stress, so its numbers aren't this crystal's."]}, "run_times": {"this_property": ["r²SCAN relaxation in a fixed cell for the elastic constants, 4 runs (20 atoms, 64 k-points): from 21 s (9 steps) to 29 s (7 steps) on 16 vCPUs (AMD EPYC), summing to 1.7 min."]}}